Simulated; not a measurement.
{"material": "amorphous Ge₄₇In₁₃Te₄₀", "nominal_atomic_percent": {"Ge": 47.0, "In": 13.0, "Te": 40.0}, "how_its_cells_were_made": "A learned potential (a NEP) cooled 6 melts of about 100 atoms (starting temperature 1200 K) at 0.7 K/ps, under 0.3 GPa, and another, PET-MAD, annealed them. VASP, in r²SCAN+rVV10 without spin, then relaxed each glass's atoms and volume at 0 K. The melts were cooled under a load, which was chosen to bring six trial glasses near their measured densities. So fast a quench leaves more disorder than a real glass has, and the composition may really crystallise or unmix.", "cell": "Number 1 of 6. One cell's values scatter about the glass's.", "atoms_in_the_cell": {"Ge": 46, "In": 12, "Te": 39}, "structure": {"method": "A learned potential's quench, last relaxed in r²SCAN+rVV10 by our DFT code.", "cubic_cell_side_angstrom": 14.119, "positions_angstrom": {"Ge": [[4.42, 9.13, 12.89], [7.83, 13.14, 2.23], [13.91, 9.4, 8.08], [8.95, 10.93, 1.98], [2.66, 2.7, 5.69], [12.29, 1.99, 9.75], [10.25, 7.07, 9.59], [7.74, 11.53, 8.39], [7.96, 7.93, 10.3], [4.53, 13.48, 13.26], [2.29, 12.67, 10.25], [4.17, 6.54, 3.87], [3.48, 12.11, 5.76], [10.19, 0.57, 9.42], [0.85, 7.18, 7.09], [5.94, 0.28, 1.05], [1.16, 12.62, 12.54], [5.34, 10.45, 11.01], [5.29, 1.05, 8.06], [6.14, 7.81, 8.59], [1.76, 10.37, 9.32], [8.76, 10.26, 4.48], [5.61, 10.18, 8.55], [7.96, 3.3, 11.11], [2.73, 8.81, 11.04], [4.62, 3.29, 9.08], [13.69, 5.03, 0.78], [13.82, 3.51, 12.82], [12.7, 1.53, 14.05], [1.64, 0.18, 8.46], [4.74, 11.35, 3.66], [7.54, 7.36, 2.18], [13.45, 11.57, 6.79], [11.32, 12.02, 12.08], [6.49, 13.53, 9.41], [12.26, 8.7, 9.85], [6.79, 2.84, 4.61], [13.29, 13.94, 7.88], [13.28, 7.39, 14.09], [4.71, 12.77, 10.89], [7.22, 6.55, 6.62], [8.07, 0.85, 10.63], [0.87, 7.48, 12.15], [3.36, 0.34, 6.68], [3.43, 10.42, 7.54], [7.24, 1.93, 6.88]], "In": [[10.84, 10.19, 0.19], [11.1, 6.64, 5.52], [4.98, 5.68, 11.97], [11.04, 2.63, 5.85], [11.92, 13.65, 3.7], [1.88, 0.68, 1.78], [10.01, 5.01, 2.17], [0.96, 4.31, 7.25], [0.94, 9.16, 3.64], [6.37, 2.81, 1.85], [2.13, 5.53, 1.35], [10.09, 1.58, 14.04]], "Te": [[2.43, 1.03, 13.16], [3.27, 11.35, 0.06], [1.86, 2.64, 9.56], [13.47, 1.11, 5.48], [7.32, 6.94, 12.61], [3.03, 8.29, 6.04], [7.06, 12.44, 4.74], [12.1, 4.48, 7.63], [5.34, 2.86, 11.73], [10.32, 7.74, 2.83], [11.5, 11.16, 4.92], [13.68, 6.47, 10.18], [8.42, 3.86, 0.17], [6.89, 9.74, 1.0], [9.47, 0.41, 6.81], [11.3, 3.62, 11.79], [4.91, 4.27, 5.87], [8.95, 4.44, 4.81], [13.59, 9.77, 1.14], [13.53, 13.46, 1.38], [8.05, 3.94, 8.44], [6.34, 8.19, 4.52], [13.49, 10.29, 11.64], [4.27, 14.02, 3.09], [10.86, 12.09, 9.47], [9.58, 0.91, 2.85], [2.29, 5.2, 12.61], [12.4, 3.74, 2.69], [9.46, 8.18, 7.19], [5.04, 5.27, 1.5], [1.03, 11.82, 4.67], [13.82, 6.83, 4.65], [1.8, 3.07, 3.22], [12.96, 0.06, 11.76], [3.87, 6.79, 9.54], [10.86, 7.58, 13.1], [8.03, 10.52, 10.98], [8.64, 13.62, 12.84], [2.94, 8.25, 1.88]]}}, "density": {"method": "The volume that VASP's r²SCAN+rVV10 gave after the learned potential's quench.", "known_error": "It was about 4% under the measured density in 32 chalcogenide glasses and films.", "g_per_cm3": 5.72}, "thermal_conductivity": {"method": "Calculated by the harmonic theory of Allen and Feldman, in r²SCAN+rVV10 without spin, by our plane-wave PAW DFT code. That relaxed the cell's atoms again at its volume, to 0.003 eV/Å, and found its force constants by perturbation theory, at 300 eV and Γ. They were interpolated to 4×4×4 wavevectors. The long-ranged forces of the Born charges are left out in this cell, and the levels there are smeared by 0.05 eV. A mode's diffusivity sums its couplings to the others by the heat flux, and we gave that sum's delta function a Gaussian's standard deviation of 0.38 meV, which is four spacings of the lower half of the modes. The modes have Bose–Einstein statistics, and the structure is frozen at every temperature. Anharmonicity, the long free paths of sound waves, any electrons' heat and a film's interfaces are left out.", "known_error": "It usually reads low, and it failed its check on changes. For about 35 chalcogenide glasses and films at room temperature, it gave a median of about 0.75 of the measured value, and 0.6 to 1.15 for eight in ten. Most bulk selenides read about 0.7, as did Ge₂Sb₂Te₅, the best-measured film, while one laboratory's films and two Te-rich glasses mostly read high. It followed the changes among bulk Ge–Ga–Se glasses, but among like tellurides it did worse than assuming none. Other temperatures are unchecked, and many such glasses soften or crystallise below 600 K.", "at_300_k_w_per_m_k": 0.176, "along_x_y_and_z_at_300_k_w_per_m_k": [0.203, 0.168, 0.158], "by_temperature_w_per_m_k": {"100 K": 0.161, "150 K": 0.17, "200 K": 0.173, "250 K": 0.175, "300 K": 0.176, "400 K": 0.177, "500 K": 0.178, "600 K": 0.178}, "notes_on_the_results": {"cautions": ["Its response to a field was very uneven, or off by over 10% by the program's estimate, so it was run again without the field."]}}, "run_times": ["r²SCAN+rVV10 relaxation, perturbation theory with a field and Allen–Feldman sums in our DFT code (97 atoms): 892 s on 16 vCPUs (AMD EPYC).", "r²SCAN+rVV10 relaxation, perturbation theory and Allen–Feldman sums in our DFT code (97 atoms): 748 s on 16 vCPUs (AMD EPYC)."]}